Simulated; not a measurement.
{"formula": "CdZnS2", "space_group": "Cm", "property": "refractive index and optical absorption", "method": {"name": "r²SCAN by independent particles, moved to HSE06's gap, without excitons, local fields, phonons or spin–orbit coupling", "program": "dft", "known_error": "In our tests on 54 crystals with direct gaps over 1.2 eV, it missed the refractive index measured below the gap by 3% on average, while Abbe numbers were about a quarter too high, and absorption near the edge was often only half the measured."}, "notes": ["The onsets share the error of HSE06's gap. In our tests on 150 semiconductors to which it gave 1 to 4 eV, HSE06 missed the measured gap by 0.3 eV on average, and was up to about 1 eV too narrow in ionic ones.", "The remaining notes are on the crystal's structure and ground state.", "The gap in r²SCAN is typically 20 to 30% too narrow, by our tests."], "values": {"refractive_index_at_long_wavelengths": 2.3, "electronic_permittivity": 5.27, "refractive_index_at_589_nm": 2.43, "refractive_index_at_589_nm_by_polarisation": {"along b": 2.42, "perpendicular to the bc plane": 2.42, "along c": 2.44}, "birefringence_at_long_wavelengths": 0.022, "birefringence_at_589_nm": 0.022, "abbe_number": null, "onset_of_direct_absorption_at_1_per_μm_eV": 2.61, "onset_above_band_gap_eV": 0.07, "onset_of_direct_absorption_at_10_per_μm_eV": 3.8, "direct_absorption_at_589_nm_per_μm": 0, "efficiency_of_an_ideal_solar_cell_0.5_μm_thick_by_direct_absorption_percent": 10.3}, "structure": {"cell": {"a": 13.169, "b": 3.954, "c": 6.942, "beta": 99.64}, "sites": [["Cd", "2a", 0, 0, 0], ["Cd", "2a", 0.2431, 0, 0.7322], ["Zn", "2a", 0.4918, 0, 0.4828], ["Zn", "2a", 0.7483, 0, 0.245], ["S", "2a", 0.1955, 0, 0.0718], ["S", "2a", 0.4381, 0, 0.7856], ["S", "2a", 0.6717, 0, 0.5258], ["S", "2a", 0.9286, 0, 0.3181]], "relaxed_in": "r²SCAN", "starting_structure": "a calculated one from the Alexandria database"}, "ground_state": {"method": "r²SCAN", "program": "dft", "energy_above_hull_meV_per_atom": 14, "magnetic_order": "none"}, "notes_on_the_results": {"notes": ["Every transition is moved up by 0.61 eV, which makes the least direct gap 2.55 eV, as in HSE06. That is also its band gap.", "The transition across r²SCAN's least direct gap, at Γ, is allowed: its Kane energy 2|p|²/m is 2.98 eV, as a mean over polarisations. Another strong transition lies only 0.07 eV higher, and isn't counted.", "Some polarisation reaches 1 per μm at 2.57 eV, and at 2.65 eV all of them do, a spread of 0.09 eV. The first polarisation lies along b and the last at 35° from c, 90° apart.", "Up to 10 eV, the mean ε₂, smoothed, has peaks of 11 at 6.9 eV and 7.9 at 8.7 eV.", "The mean index rises by 0.1654 from 656 to 486 nm, for an Abbe number of 8.6, which doesn't count, since the crystal absorbs at or near those wavelengths.", "Sunlight (AM1.5G) offers 5.6 mA/cm² above the band gap of 2.55 eV, of which a film 500 nm thick on a mirror, with no reflection at its front, absorbs 5.0. With only the radiative loss of a perfect absorber with that gap, a film's efficiency would be 10.3%.", "The remaining notes are on the crystal's structure and ground state.", "Another structure of this formula, one built by analogy in space group I-42d, lies 6 meV per atom below the crystal."]}, "run_times": {"this_property": ["HSE06 single point with band energies (8 atoms, 64 k-points, bands at 1 k-point): 28 s on 16 vCPUs (AMD EPYC).", "r²SCAN single point with independent-particle optics, 2 runs (8 atoms, 96 k-points): 17 s (1 k-point for the optics, 14 empty bands) and 8.6 min (34 empty bands) on 4 vCPUs (AMD EPYC).", "Together these used 43 vCPU-minutes."]}}